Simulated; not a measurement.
{"formula": "MgB2C2", "space_group": "Cmce", "property": "point defect", "of": {"defect": "Si on B's site", "site": ["B", "8e", 0.25, 0.0941, 0.25]}, "method": {"name": "HSE06 supercell at one k-point, with the atoms held where r²SCAN left them after a search in PBEsol, and corrected for its size", "program": "VASP 6.6.1, with our DFT code for the band gap and the permittivities, and pydefect 0.10.1 for the correction", "known_error": "Twenty donors' levels were 0.13 eV from measured ones on average, but the eight deeper than 0.1 eV were 0.3 off and the worst 1.2."}, "notes": ["Charges from +1 to −1 were calculated, in a supercell of 120 atoms whose images lie 10.3 Å apart. There, at one mean-value k-point, away from Γ, VASP relaxed nine defect structures with PBEsol, and then, with r²SCAN, the best at each charge that the defect held. A relaxation stops, often at its first step in the second functional, once it is predicted to gain under 4 meV more in the first or 8 meV in the second, and that gain is counted. One that runs out of steps may have up to 50 meV left. The size correction (after Kumagai and Oba) uses a static permittivity of 9.4 to 14.5 by axis. Of three sites it is on the one that is lowest at a charge of +1, by 0.06 and 0.58 eV in PBEsol. Its other charges were started only there, and on another site its levels may differ.", "Only the nearest neighbours are listed, so longer bonds may be left out.", "The remaining notes are on the crystal's structure and ground state.", "The gap in r²SCAN is typically 20 to 30% too narrow, by our tests."], "caution": "Some of these results are doubtful; see the notes after them.", "structure": {"cell": {"a": 10.881, "b": 9.429, "c": 7.413}, "sites": [["Mg", "8d", 0.1523, 0, 0], ["Mg", "8f", 0, 0.221, 0.4893], ["B", "8e", 0.25, 0.0941, 0.25], ["B", "8f", 0, 0.0883, 0.2242], ["B", "16g", 0.1278, 0.1592, 0.7448], ["C", "8e", 0.25, 0.4267, 0.25], ["C", "8f", 0, 0.0795, 0.7696], ["C", "16g", 0.1245, 0.1746, 0.2238]], "relaxed_in": "r²SCAN", "starting_structure": "a calculated one from the Materials Project"}, "values": {"host_band_gap_eV": 1.89}, "ground_state": {"method": "r²SCAN", "program": "our DFT code", "energy_above_hull_meV_per_atom": 0, "magnetic_order": "none"}, "notes_on_the_results": {"notes": ["VASP then ran HSE06 on three of the defect's structures and on the perfect cell, with the atoms held. Those are the states that were stable in r²SCAN or might become so, and the hybrid hasn't tested any other charge. The valence-band top is the perfect cell's highest level, moved by r²SCAN's step from its k-point to the true top, and the gap of 1.9 eV is HSE06's by our DFT code.", "As the Fermi level rises through the gap, the defect's charge seems to go from +1 to −1. (+1/−1) isn't settled: at a charge of 0, the search for a trapped electron found only one that has at most a quarter of its orbital on any one atom, and whose depth this method can't give. The charge of −1 may not be stable at all, since the state at a charge of 0 may lie lower.", "Counting from the valence-band top, the study from r²SCAN's energies, in the same gap, has (+1/0) not settled.", "At a charge of +1, it has 3 C at 1.73 Å, where B had 3 C at 1.58 Å. At a charge of −1, it has 3 C at 1.76 to 1.83 Å, where B had 3 C at 1.58 Å, and lies 0.5 Å off the site.", "In HSE06 some of the charge is in a band at a charge of 0, so that state is left out.", "At a charge of −1 a carrier has a wide orbital, which in so small a cell gains up to 0.11 eV too much by exchange with itself, so it may be bound that much less.", "At a charge of −1 the extra electrons spread widely from each of the search's usual starting structures that settled in PBEsol, whose conduction band lies too low. So two distorted starting structures were relaxed again at a k-point where that band lies 0.22 eV higher. The lowest structure that kept those electrons localised gave no such state back at the usual k-point, with its atoms held. A DX centre isn't ruled out.", "These further numbers aren't settled. A state at a charge of 0 isn't counted, since some of the charge is in a band. If it is counted, then by HSE06's own states, at +1, 0 and −1, (+1/0) lies 0.27 eV below the conduction-band bottom. The energy of an electron in a wide orbital depends on the cell. At its one k-point, the perfect crystal's lowest empty level lies 0.07 eV above the conduction-band bottom, and the electron gains up to 0.11 eV by exchange with itself."]}, "run_times": {"this_property": ["Our DFT code, r²SCAN single point (40 atoms, 32 k-points): 12 s on 4 vCPUs (AMD EPYC).", "Our DFT code, HSE06 single point with band energies (40 atoms, 48 k-points, bands at 3 k-points): 4.1 min on 16 vCPUs (AMD EPYC).", "Our DFT code, r²SCAN single point with band energies (40 atoms, 48 k-points, bands at 4 k-points): 7 s on 16 vCPUs (AMD EPYC).", "Our DFT code, r²SCAN DFPT Γ-point phonons, permittivity and Born charges with their ground state (40 atoms, 72 k-points, further k-points of its own for the field's response): 3.1 min on 16 vCPUs (AMD EPYC).", "pydefect, finite-size charge corrections, 14 runs: 2 to 5 s each on 4 vCPUs, summing to 41 s.", "Its runs, timed or not, include those on the perfect crystal, and the semilocal search for the defect's structures."]}}